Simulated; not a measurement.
{"formula": "Al2O3", "space_group": "R-3c", "property": "a dopant's or impurity's charge states, levels and formation energy", "of": {"defect": "interstitial Pt"}, "series": ["Guests between the atoms in Al2O3 (R-3c)", "Pt between the atoms in different crystals"], "results": {"r²SCAN": {"method": {"name": "r²SCAN supercell at one k-point, searched from several starting structures in PBEsol, corrected for its size, and set against HSE06's band edges", "program": "VASP 6.6.1 for the supercells and the alignment of the band edges, and our DFT code for the host's permittivities, gap in HSE06 and competing phases, with our own scripts for the search, the relaxations and the size correction", "known_error": "As it's run here, against 10 measured levels of interstitials (all in Si or Ge), this method was 0.08 eV off on average, or 7% of the gap (18% at worst), where guessing mid-gap is 27% off. Any that it didn't find in the gap (2) count as at its edge. That passed our mark. As it's run here, against 33 measured levels of 4d and 5d metals on a site (21 in Si or Ge), this method was 0.18 eV off on average, or 14% of the gap (35% at worst), and mostly too high, where guessing mid-gap is 26% off. Any that it didn't find in the gap (5) count as at its edge. That passed our mark. The tests of the method as it's run here weren't blind: the calculation, and our rules for which values count, were refined after results on those cases had been seen, though nothing was fitted to them. Formation energies were checked only for 8 interstitial 3d metals in Si, and were 0.43 eV (16%) from measured ones on average, and mostly too low.", "formation_energies": "They are VASP's, and aren't shifted to our DFT code's, since no repeat in that code gave one. Only one of the host's elements is set by our DFT code's formation energy of the host. VASP's PAW files here are lighter, and on 247 binary compounds such files' formation energies differed from our DFT code's by 2% on average, but by up to 0.6 eV an ion in oxides."}, "values": {"stable_charges": null, "transition_levels": null, "formation_energy_with_fermi_level_at_valence_band_top_eV": null, "formation_energy_with_fermi_level_in_mid_gap_eV": null}}, "HSE06": {"method": {"name": "HSE06 supercell at one k-point, with the atoms relaxed from where r²SCAN left them after a search in PBEsol, and corrected for its size", "program": "Our DFT code, after the semilocal runs in VASP 6.6.1, with our own scripts for the search, the relaxations and the size correction", "known_error": "As it's run here, against 9 measured levels of interstitials (all in Si or Ge), this method was 0.13 eV off on average, or 12% of the gap (28% at worst), where guessing mid-gap is 26% off. Any that it didn't find in the gap (2) count as at its edge. That missed our pass mark, since it lacked over a fifth of the levels. It gave no value for 1 more. As it's run here, against 33 measured levels of 4d and 5d metals on a site (21 in Si or Ge), this method was 0.12 eV off on average, or 10% of the gap (32% at worst), and mostly too high, where guessing mid-gap is 26% off. Any that it didn't find in the gap (6) count as at its edge. That passed our mark. The tests of the method as it's run here weren't blind: the calculation, and our rules for which values count, were refined after results on those cases had been seen, though nothing was fitted to them."}, "values": {"stable_charges": null, "transition_levels": null}}, "DD-RSH-CAM": {"method": {"name": "DD-RSH-CAM supercell at one k-point, with the atoms relaxed from where r²SCAN left them after a search in PBEsol, and also from where the other hybrid did, and corrected for its size", "program": "Our DFT code, after the semilocal runs in VASP 6.6.1, with our own scripts for the search, the relaxations and the size correction", "known_error": "As it's run here, against 9 measured levels of interstitials (all in Si or Ge), this method was 0.23 eV off on average, or 20% of the gap (54% at worst), and mostly too high, where guessing mid-gap is 26% off. Any that it didn't find in the gap (2) count as at its edge. That missed our pass mark, since it lacked over a fifth of the levels. It gave no value for 1 more. As it's run here, against 31 measured levels of 4d and 5d metals on a site (21 in Si or Ge), this method was 0.17 eV off on average, or 13% of the gap (32% at worst), and mostly too high, where guessing mid-gap is 25% off. Any that it didn't find in the gap (6) count as at its edge. That passed our mark. It gave no value for 2 more. The tests of the method as it's run here weren't blind: the calculation, and our rules for which values count, were refined after results on those cases had been seen, though nothing was fitted to them."}, "values": {"stable_charges": null, "transition_levels": null}}}, "explaining_quantities": {"about": "These are for the first supercell, and the charges that came out stable, except those whose energy is only an estimate. Each functional relaxes from the last one's structure, and stops once it's predicted to gain under 8 meV more (16 in r²SCAN, after its first step), so distances may be a few hundredths of an Å off its own minimum, or still the last one's. One k-point can split bonds that should be equal, by as much as 6% for a soft centre in a narrow gap, and so a splitting of that size doesn't show a real distortion. A guest's move off its site may be false too. Orbitals are Kohn–Sham ones at the supercell's one k-point, which misses the band edges, and count from that functional's own valence-band top with no correction for the cell's charge, so they aren't transition levels. The nearest atoms needn't all be bonded.", "host_band_edges_on_r²SCAN's_structure_with_the_mean_potentials_aligned": {"r²SCAN": {"valence_band_top_eV": 0.0, "conduction_band_bottom_eV": 7.15}, "HSE06": {"valence_band_top_eV": -0.88, "conduction_band_bottom_eV": 7.23}}, "r²SCAN": {"moments_and_shares": "within VASP's atomic spheres", "by_charge": {"+4": {"is_settled": false, "nearest_atoms_Å": {"O": [1.98, 1.98, 1.98, 1.98, 1.98, 1.98], "Al": [2.36, 2.36]}, "largest_move_of_a_host_atom_Å": 0.44, "the_cell's_moment_μB": 0, "highest_filled_orbital": {"eV": -0.31, "percent_on_the_guest": 0}, "lowest_empty_orbital": {"eV": 3.08, "percent_on_the_guest": 56}}, "+3": {"is_settled": false, "nearest_atoms_Å": {"O": [2.0, 2.0, 2.01, 2.01, 2.16, 2.16], "Al": [2.33, 2.33]}, "largest_move_of_a_host_atom_Å": 0.41, "the_cell's_moment_μB": 1, "moment_on_the_guest_μB": 0.54, "highest_filled_orbital": {"eV": 2.07, "percent_on_the_guest": 53}, "lowest_empty_orbital": {"eV": 3.38, "percent_on_the_guest": 58}}, "+2": {"is_settled": false, "nearest_atoms_Å": {"O": [2.13, 2.13, 2.13, 2.13, 2.13, 2.13], "Al": [2.29, 2.3]}, "largest_move_of_a_host_atom_Å": 0.37, "the_cell's_moment_μB": 2, "moment_on_the_guest_μB": 1.19, "highest_filled_orbital": {"eV": 2.55, "percent_on_the_guest": 57}, "lowest_empty_orbital": {"eV": 4.27, "percent_on_the_guest": 66}}, "+1": {"is_settled": false, "nearest_atoms_Å": {"O": [2.03, 2.07, 2.23, 2.25, 2.31, 2.48], "Al": [2.18, 2.39]}, "largest_move_of_a_host_atom_Å": 0.49, "the_cell's_moment_μB": 1, "moment_on_the_guest_μB": 0.65, "highest_filled_orbital": {"eV": 2.82, "percent_on_the_guest": 61}, "lowest_empty_orbital": {"eV": 4.24, "percent_on_the_guest": 69}}, "0": {"is_settled": false, "nearest_atoms_Å": {"O": [1.96, 2.03, 2.34, 2.44], "Al": [2.19, 2.31, 2.39, 2.41]}, "largest_move_of_a_host_atom_Å": 0.7, "the_cell's_moment_μB": 0, "highest_filled_orbital": {"eV": 2.61, "percent_on_the_guest": 63}, "lowest_empty_orbital": {"eV": 6.17, "percent_on_the_guest": 39}}, "-2": {"is_settled": false, "nearest_atoms_Å": {"Al": [2.23, 2.25, 2.29, 2.31, 2.77], "O": [2.27, 2.36, 2.44, 2.47, 2.65, 2.76, 2.78]}, "largest_move_of_a_host_atom_Å": 1.29, "the_cell's_moment_μB": 0, "highest_filled_orbital": {"eV": 4.11, "percent_on_the_guest": 40}, "lowest_empty_orbital": {"eV": 7.95, "percent_on_the_guest": 32}}}}, "HSE06": {"moments_and_shares": "Hirshfeld's and Voronoi's, in our DFT code", "by_charge": {"+4": {"is_settled": false, "nearest_atoms_Å": {"O": [1.96, 1.96, 1.96, 1.96, 1.96, 1.96], "Al": [2.37, 2.37]}, "largest_move_of_a_host_atom_Å": 0.44, "the_cell's_moment_μB": 0, "highest_filled_orbital": {"eV": -0.33, "percent_on_the_guest": 0}, "lowest_empty_orbital": {"eV": 4.73, "percent_on_the_guest": 48}}, "+3": {"is_settled": false, "nearest_atoms_Å": {"O": [1.99, 1.99, 1.99, 1.99, 2.15, 2.15], "Al": [2.34, 2.34]}, "largest_move_of_a_host_atom_Å": 0.41, "the_cell's_moment_μB": 1, "moment_on_the_guest_μB": 0.54, "highest_filled_orbital": {"eV": 2.12, "percent_on_the_guest": 44}, "lowest_empty_orbital": {"eV": 4.84, "percent_on_the_guest": 52}}, "+2": {"is_settled": false, "nearest_atoms_Å": {"O": [1.99, 1.99, 2.0, 2.0, 2.34, 2.36], "Al": [2.29, 2.31]}, "largest_move_of_a_host_atom_Å": 0.41, "the_cell's_moment_μB": 0, "highest_filled_orbital": {"eV": 2.62, "percent_on_the_guest": 48}, "lowest_empty_orbital": {"eV": 5.84, "percent_on_the_guest": 54}}, "+1": {"is_settled": false, "nearest_atoms_Å": {"O": [2.02, 2.06, 2.22, 2.23, 2.29, 2.47], "Al": [2.19, 2.4]}, "largest_move_of_a_host_atom_Å": 0.48, "the_cell's_moment_μB": 1, "moment_on_the_guest_μB": 0.64, "highest_filled_orbital": {"eV": 2.93, "percent_on_the_guest": 51}, "lowest_empty_orbital": {"eV": 5.78, "percent_on_the_guest": 60}}, "0": {"is_settled": false, "nearest_atoms_Å": {"O": [1.95, 2.0, 2.32], "Al": [2.21, 2.33, 2.39, 2.4]}, "largest_move_of_a_host_atom_Å": 0.67, "the_cell's_moment_μB": 0, "highest_filled_orbital": {"eV": 2.86, "percent_on_the_guest": 50}, "lowest_empty_orbital": {"eV": 7.67, "percent_on_the_guest": 26}}, "-2": {"is_settled": false, "nearest_atoms_Å": {"Al": [2.23, 2.23, 2.28, 2.33, 2.77], "O": [2.24, 2.36, 2.45, 2.46, 2.65, 2.77, 2.78]}, "largest_move_of_a_host_atom_Å": 1.32, "the_cell's_moment_μB": 0, "highest_filled_orbital": {"eV": 4.44, "percent_on_the_guest": 27}, "lowest_empty_orbital": {"eV": 8.89, "percent_on_the_guest": 19}}}}, "DD-RSH-CAM": {"moments_and_shares": "Hirshfeld's and Voronoi's, in our DFT code", "by_charge": {"+4": {"is_settled": false, "nearest_atoms_Å": {"O": [1.95, 1.95, 1.95, 1.95, 1.95, 1.95], "Al": [2.37, 2.37]}, "largest_move_of_a_host_atom_Å": 0.44, "the_cell's_moment_μB": 0, "highest_filled_orbital": {"eV": -0.35, "percent_on_the_guest": 0}, "lowest_empty_orbital": {"eV": 7.12, "percent_on_the_guest": 48}}, "+3": {"is_settled": false, "nearest_atoms_Å": {"O": [1.98, 1.98, 1.98, 1.98, 2.15, 2.15], "Al": [2.34, 2.34]}, "largest_move_of_a_host_atom_Å": 0.41, "the_cell's_moment_μB": 1, "moment_on_the_guest_μB": 0.57, "highest_filled_orbital": {"eV": 2.04, "percent_on_the_guest": 42}, "lowest_empty_orbital": {"eV": 7.26, "percent_on_the_guest": 54}}, "+2": {"is_settled": false, "nearest_atoms_Å": {"Al": [2.31, 2.31]}, "largest_move_of_a_host_atom_Å": 0.38, "the_cell's_moment_μB": 2, "moment_on_the_guest_μB": 1.25, "highest_filled_orbital": {"eV": 2.46, "percent_on_the_guest": 45}, "lowest_empty_orbital": {"eV": 8.31, "percent_on_the_guest": 59}}, "+1": {"is_settled": false, "nearest_atoms_Å": {"O": [2.02, 2.05, 2.21, 2.22, 2.28, 2.45], "Al": [2.19, 2.41]}, "largest_move_of_a_host_atom_Å": 0.45, "the_cell's_moment_μB": 1, "moment_on_the_guest_μB": 0.68, "highest_filled_orbital": {"eV": 3.04, "percent_on_the_guest": 49}, "lowest_empty_orbital": {"eV": 8.43, "percent_on_the_guest": 61}}, "0": {"is_settled": false, "nearest_atoms_Å": {"O": [1.92, 1.96, 2.35], "Al": [2.19, 2.37]}, "largest_move_of_a_host_atom_Å": 0.65, "the_cell's_moment_μB": 0, "highest_filled_orbital": {"eV": 3.02, "percent_on_the_guest": 47}, "lowest_empty_orbital": {"eV": 10.29, "percent_on_the_guest": 21}}, "-2": {"is_settled": false, "nearest_atoms_Å": {"O": [2.22, 2.34, 2.45, 2.48, 2.64], "Al": [2.23, 2.24, 2.3, 2.36]}, "largest_move_of_a_host_atom_Å": 1.36, "the_cell's_moment_μB": 0, "highest_filled_orbital": {"eV": 5.02, "percent_on_the_guest": 28}, "lowest_empty_orbital": {"eV": 10.9, "percent_on_the_guest": 17}}}}}, "structure": {"host": {"relaxed_in": "r²SCAN", "relaxed_by": "our DFT code", "cell": {"a": 4.759, "c": 12.996}, "sites": [["Al", "12c", 0, 0, 0.1481], ["O", "18e", 0.3064, 0, 0.25]], "starting_structure": "a measured one from the Crystallography Open Database"}, "defect_in_r²SCAN": {"supercell_vectors_Å": [[-4.759, -8.244, 0.0], [-9.519, 0.0, 0.0], [-4.759, -2.748, -8.664]], "the_16_nearest_atoms_from_the_guest_by_charge_Å": {"+4, not settled": [["O", 0.82, 1.41, 1.12], ["O", -0.81, 1.42, -1.12], ["O", 0.81, -1.42, 1.12], ["O", 1.64, -0.02, -1.11], ["O", -0.82, -1.41, -1.13], ["O", -1.64, 0.01, 1.11], ["Al", 0.0, 0.0, 2.36], ["Al", -0.01, -0.01, -2.36], ["Al", 2.52, -1.42, 0.26], ["Al", 2.49, 1.47, -0.26], ["Al", -0.03, 2.89, 0.26], ["Al", -2.52, 1.42, -0.26], ["Al", 0.02, -2.89, -0.26], ["Al", -2.5, -1.47, 0.26], ["O", 1.42, 2.72, -1.06], ["O", -1.42, -2.72, 1.06]], "+3, not settled": [["O", -0.81, 1.46, -1.11], ["O", 0.81, -1.46, 1.11], ["O", -0.84, -1.43, -1.13], ["O", 0.84, 1.43, 1.13], ["O", -1.78, 0.03, 1.23], ["O", 1.78, -0.03, -1.23], ["Al", -0.06, 0.0, 2.33], ["Al", 0.06, 0.0, -2.33], ["Al", -0.02, 2.87, 0.25], ["Al", 0.02, -2.87, -0.25], ["Al", -2.49, -1.43, 0.29], ["Al", 2.49, 1.43, -0.29], ["Al", -2.5, 1.42, -0.22], ["Al", 2.5, -1.42, 0.22], ["O", -3.06, -0.13, -1.05], ["O", 3.06, 0.13, 1.05]], "+2, not settled": [["O", 0.92, 1.51, 1.19], ["O", -0.92, -1.51, -1.19], ["O", -1.77, 0.04, 1.19], ["O", 1.77, -0.04, -1.19], ["O", -0.85, 1.55, -1.19], ["O", 0.85, -1.55, 1.19], ["Al", 0.0, 0.0, 2.29], ["Al", 0.0, 0.0, -2.3], ["Al", 2.47, 1.44, -0.26], ["Al", -2.47, -1.43, 0.25], ["Al", 2.48, -1.42, 0.25], ["Al", 0.0, -2.85, -0.26], ["Al", -0.01, 2.86, 0.25], ["Al", -2.48, 1.42, -0.26], ["O", -1.43, -2.72, 1.07], ["O", 3.07, 0.13, 1.07]], "+1, not settled": [["O", 1.18, 1.32, 0.98], ["O", -1.74, -0.36, 1.05], ["Al", 0.18, -0.58, 2.1], ["O", -0.89, 1.17, -1.67], ["O", 1.8, -0.4, -1.29], ["O", -0.82, -1.75, -1.27], ["Al", 0.06, -0.35, -2.37], ["O", 0.95, -2.03, 1.05], ["Al", 0.12, 2.55, 0.08], ["Al", -2.36, 1.07, -0.51], ["Al", 2.55, 1.1, -0.41], ["O", -1.53, 2.26, 0.86], ["Al", -2.36, -1.79, 0.08], ["Al", 2.51, -1.75, 0.1], ["O", 1.51, 2.39, -1.27], ["Al", 0.11, -3.15, -0.38]], "0, not settled": [["O", -0.4, 0.99, -1.64], ["O", -1.04, -0.79, 1.55], ["Al", -1.96, 0.85, -0.46], ["Al", 0.68, -0.66, -2.11], ["O", 1.75, 0.88, 1.28], ["Al", 0.66, 2.25, 0.41], ["Al", 0.77, -0.64, 2.19], ["O", -0.27, -2.13, -1.16], ["O", -1.0, 2.14, 1.2], ["Al", -1.75, -2.01, 0.3], ["O", 2.36, -0.7, -1.07], ["O", 1.44, -2.08, 1.17], ["O", -2.52, -0.76, -1.08], ["Al", -1.68, 0.79, 2.42], ["O", 2.06, 2.13, -1.01], ["Al", 3.06, 0.79, -0.17]], "-2, not settled": [["Al", 0.47, -0.65, -2.08], ["Al", -2.02, 0.78, -0.58], ["O", -1.32, -0.84, 1.64], ["Al", 0.53, 2.18, 0.46], ["Al", 0.6, -0.63, 2.14], ["O", 1.69, 0.93, 1.36], ["O", -0.95, 0.9, -2.06], ["O", -0.44, -2.17, -1.09], ["O", 2.32, -0.75, -1.02], ["O", -1.1, 2.16, 1.32], ["Al", -1.88, -2.0, 0.36], ["O", 1.32, -2.14, 1.19], ["O", -2.69, -0.84, -1.05], ["Al", 2.9, 0.78, -0.12], ["O", 1.98, 2.13, -0.99], ["Al", -1.82, 0.78, 2.4]]}}}, "notes": {"on all the methods": ["Charges from +4 to −2 were calculated, in a supercell of 80 atoms whose images lie 9.5 Å apart. There, at one mean-value k-point, away from Γ, VASP relaxed 18 defect structures with PBEsol, and then, with r²SCAN, the best at each charge that the defect held. A relaxation stops, often at its first step in the second functional, once it is predicted to gain under 4 meV more in the first or 8 meV in the second (16 after its first step), and that gain is counted. One that runs out of steps may have up to 50 meV left. The size correction (after Kumagai and Oba) uses a static permittivity of 9.4 to 11.4 by axis.", "No charge more positive than +4 was calculated, though it may reach one, so a level may be missing, and the formation energy too high.", "Only its likeliest places were calculated, so a lower one may have been missed.", "A guest that takes a host atom's site, and leaves that atom between the others, can count as this defect too, but the search often misses such forms. The values aren't compared with those of the two as separate defects, which may cost less.", "Only the nearest neighbours are listed, so longer bonds may be left out.", "Every value leaves out spin–orbit coupling, which in r²SCAN hardly changes the host's gap. It is strong in the 5d shell of Pt, so any level or spin that involves that shell is less sure.", "The host was relaxed with its symmetry kept. On a coarser k-mesh that both codes took, VASP's gap with the supercell's PAW files differs from our DFT code's in HSE06 by −0.025 eV (−0.3%), and in DD-RSH-CAM by −0.117 eV (−1.2%). The conduction-band bottom is set by our DFT code's gap, so depths below it from VASP's cells would change by as much against VASP's own.", "DD-RSH-CAM's share of exact exchange comes from the electronic permittivity in r²SCAN, and wasn't made self-consistent. Fitted to the screening in the random-phase approximation on r²SCAN's bands, its inverse range is 1.56 Å⁻¹.", "The search can miss a lower structure. In the quickest 59 settled defects of a random sample, twelve further random starting structures at each charge that they held lowered the least energy at some Fermi level by over 0.1 eV in 8, in r²SCAN's first supercell, and by up to 1.3 eV (26% of that gap). This record's search had no such random structures.", "To scale any error here, 0.1 eV is 1.2% of this crystal's gap in HSE06. The tests and other runs of ours that the methods' notes cite mostly used earlier builds of the programs."], "on r²SCAN": ["The band edges are HSE06's, by our DFT code, 8.1 eV apart, with the top placed by VASP. Aligned by the mean electrostatic potential, HSE06's valence-band top lies 0.88 eV below r²SCAN's, and its conduction-band bottom 0.07 eV above r²SCAN's, whose gap is 7.15 eV with the supercell's settings. Unless it is said below, a deep level stays put while those edges move, so its depth changes by that edge's shift.", "The defect's levels aren't settled, since at a charge of +4 a run didn't finish or didn't settle.", "The study goes on without counting those runs of the defect, so none of the numbers below is settled. It takes more than one electron at once (negative U), and there the charge −1 lies 0.16 eV higher.", "At a charge of +4, it has 6 O at 1.98 Å and 2 Al at 2.36 Å. At a charge of +3, with one unpaired electron and 55% of the atoms' spin on one Pt, it has 6 O at 2.00 to 2.16 Å and 2 Al at 2.33 Å. At a charge of +2, with two unpaired electrons and 60% of the atoms' spin on one Pt, it has 6 O at 2.13 Å and 2 Al at 2.29 Å. At a charge of +1, with one unpaired electron and 63% of the atoms' spin on one Pt, it has 5 O at 2.03 to 2.31 Å and 2 Al at 2.18 to 2.39 Å. At a charge of 0, it has 3 O at 1.96 to 2.34 Å and 3 Al at 2.19 to 2.39 Å.", "Formation energy, not settled: 11.91 eV with the Fermi level in mid-gap (−0.98 eV at the valence-band top and 8.14 eV at the conduction-band bottom), under the conditions of growth that favour the defect most, with a chemical potential, counted from the element at 0 K, of 0.00 eV for Pt, in equilibrium with elemental Pt. Where the energy is below zero, the defect would form until it had moved the Fermi level.", "At a charge of 0 the defect can capture a hole from the valence-band top, which frees 4.09 eV. Its luminescence isn't settled, since its levels aren't, so these numbers are only for information. The atoms then move, by 9.2 amu^½ Å in mass-weighted distance, and give 1.81 eV to phonons, so the emission peaks at 2.28 eV. Of that relaxation, 0.48 eV is the correction for the cell's size, mostly for the ions' polarisation beyond it. The motion and its forces are only those within the cell. By the forces that set off that motion, the phonons' mean energy is 61 meV, and so the Huang–Rhys factor is 30. That makes the band 0.78 eV wide at half its height in the cold, and 0.86 eV at 300 K. The two states' parabolas cross 0.72 eV up, which is the classical barrier to capture without light. Any error in HSE06's gap passes into these energies.", "At a charge of +4 at least one starting structure didn't settle, or moved atoms too far out for this cell, and is left out. Where Pt has a partly filled d or f shell, its levels are less sure, since r²SCAN misplaces such a shell. The spin isn't settled, since with no unpaired electrons the charge of +2 lies only about 0.09 eV higher than with two.", "The chemical potentials rest on energies at 0 K in r²SCAN, by our DFT code, of the elements, the host and any competing phases, each relaxed within its symmetry and searched for lower magnetic states in small cells. Those phases were picked from lists of known and predicted crystals by earlier calculations and learned potentials' estimates, so one may have been missed. Unmeasured cells that seem to be only the host with a little of the guest weren't counted."], "on HSE06": ["The defect's levels aren't settled, since at a charge of +4 a run didn't finish or didn't settle. The study goes on without counting those runs of the defect, so none of the numbers below is settled.", "Our DFT code then relaxed the perfect cell and eight of the defect's structures in HSE06, on the same lattice. The perfect cell's atoms hardly moved. The valence-band top and the gap of 8.12 eV are HSE06's by our DFT code for the crystal's own cell, whose atoms were relaxed likewise, but on a k-mesh and with its symmetry kept. That widened the gap by 0.01 eV.", "At each structure's end our DFT code searched for a lower electronic state, with the net spin free. The atoms were held in that search, so it can miss a state that is lower only once they have moved. For the states that count it found none more than 0.03 eV lower.", "It takes more than one electron at once (negative U), and there the charge −1 lies 0.25 eV higher.", "At a charge of +4, it has 6 O at 1.96 Å and 2 Al at 2.37 Å. At a charge of +3, with one unpaired electron and 54% of the atoms' spin on one Pt, it has 6 O at 1.99 to 2.15 Å and 2 Al at 2.34 Å. At a charge of +2, it has 6 O at 1.99 to 2.36 Å and 2 Al at 2.30 Å. At a charge of +1, with one unpaired electron and 61% of the atoms' spin on one Pt, it has 5 O at 2.02 to 2.29 Å and 2 Al at 2.19 to 2.40 Å. At a charge of 0, it has 3 O at 1.95 to 2.32 Å and 2 Al at 2.21 to 2.33 Å.", "The defect's own relaxation in HSE06 gained 0.04 eV at +4, 0.03 eV at +3, 0.03 eV at +2, 0.02 eV at +1, 0.04 eV at 0, 0.02 eV at −1 and 0.02 eV at −2.", "At a charge of +1 the defect can capture an electron from the conduction-band bottom, which frees 4.09 eV. Its luminescence isn't settled, since its levels aren't, so these numbers are only for information. The atoms then move, by 9.3 amu^½ Å in mass-weighted distance, and give 2.00 eV to phonons, so the emission peaks at 2.09 eV. Of that relaxation, 0.50 eV is the correction for the cell's size, mostly for the ions' polarisation beyond it. The motion and its forces are only those within the cell. By the forces that set off that motion, the phonons' mean energy is 68 meV, and so the Huang–Rhys factor is 30. That makes the band 0.87 eV wide at half its height in the cold, and 0.93 eV at 300 K. The two states' parabolas cross 0.54 eV up, which is the classical barrier to capture without light. Any error in HSE06's gap passes into these energies.", "At a charge of +4 at least one starting structure didn't settle, or moved atoms too far out for this cell, and is left out. Where Pt has a partly filled d or f shell, its levels are less sure, since its starting structures and spins come from semilocal functionals, and a hybrid too can misplace such a shell."], "on DD-RSH-CAM": ["The defect's levels aren't settled, since at a charge of +4 a run didn't finish or didn't settle. The study goes on without counting those runs of the defect, so none of the numbers below is settled.", "Our DFT code then relaxed the perfect cell and nine of the defect's structures in DD-RSH-CAM, on the same lattice. The perfect cell's atoms hardly moved. The valence-band top and the gap of 9.99 eV are DD-RSH-CAM's by our DFT code for the crystal's own cell, whose atoms were relaxed likewise, but on a k-mesh and with its symmetry kept. That widened the gap by 0.01 eV. DD-RSH-CAM's share of exact exchange falls from 100% at short range to 32% at long range, which is the inverse of the crystal's electronic permittivity, and is half way between at 0.3 Å.", "At each structure's end our DFT code searched for a lower electronic state, with the net spin free. The atoms were held in that search, so it can miss a state that is lower only once they have moved. For the states that count it found none more than 0.03 eV lower.", "At a charge of +2 the defect was also relaxed from the structure and spin that it has in HSE06, which gave no clearly lower state that it holds tightly.", "It takes more than one electron at once (negative U), and there the charge −1 lies 0.35 eV higher.", "That puts (+4/+3) 6.00 eV, (+3/+2) 5.25 eV, (+2/+1) 4.23 eV, (+1/0) 4.02 eV and (0/−2) 1.91 eV below HSE06's conduction-band bottom.", "At a charge of +4, it has 6 O at 1.95 Å and 2 Al at 2.37 Å. At a charge of +3, with one unpaired electron and 55% of the atoms' spin on one Pt, it has 6 O at 1.98 to 2.15 Å and 2 Al at 2.34 Å. At a charge of +1, with one unpaired electron and 63% of the atoms' spin on one Pt, it has 6 O at 2.02 to 2.45 Å and 2 Al at 2.19 to 2.41 Å. At a charge of 0, it has 2 O at 1.92 to 1.96 Å and 1 Al at 2.19 Å.", "The defect's own relaxation in DD-RSH-CAM gained 0.13 eV at +4, 0.09 eV at +3, 0.04 eV at +2, 0.05 eV at +1, 0.15 eV at 0, 0.05 eV at −1 and 0.09 eV at −2.", "At a charge of +1 the defect can capture a hole from the valence-band top, which frees 5.21 eV. Its luminescence isn't settled, since its levels aren't, so these numbers are only for information. The atoms then move, by 5.8 amu^½ Å in mass-weighted distance, and give 2.19 eV to phonons, so the emission peaks at 3.02 eV. Of that relaxation, 0.51 eV is the correction for the cell's size, mostly for the ions' polarisation beyond it. The motion and its forces are only those within the cell. By the forces that set off that motion, the phonons' mean energy is 62 meV, and so the Huang–Rhys factor is 36. That makes the band 0.87 eV wide at half its height in the cold, and 0.95 eV at 300 K. The two states' parabolas cross 1.0 eV up, which is the classical barrier to capture without light. Any error in DD-RSH-CAM's gap passes into these energies.", "At a charge of +4 at least one starting structure didn't settle, or moved atoms too far out for this cell, and is left out. Where Pt has a partly filled d or f shell, its levels are less sure, since its starting structures and spins come from semilocal functionals, and a hybrid too can misplace such a shell."]}, "run_times": ["HSE06 single point, with a search for lower states, in our DFT code (80 atoms): 145 s on 8 vCPUs (AMD EPYC).", "HSE06 relaxation, with a search for lower states, in our DFT code, 10 runs (80 to 81 atoms): 60 to 643 s each on 8 vCPUs (AMD EPYC, Intel Xeon).", "HSE06 band edges of the host in our DFT code (10 atoms): 10 s on 16 vCPUs (AMD EPYC).", "HSE06 relaxation of the host's own cell in our DFT code (10 atoms): 27 s on 8 vCPUs (Intel Xeon).", "HSE06 band edges of the host in our DFT code (10 atoms): 23 s on 8 vCPUs (AMD EPYC).", "DD-RSH-CAM single point, with a search for lower states, in our DFT code (80 atoms): 190 s on 8 vCPUs (AMD EPYC).", "DD-RSH-CAM relaxation, with a search for lower states, in our DFT code, 9 runs (80 to 81 atoms): 142 to 999 s each on 8 vCPUs (AMD EPYC).", "DD-RSH-CAM band edges of the host in our DFT code (10 atoms): 16 s on 16 vCPUs (AMD EPYC).", "DD-RSH-CAM relaxation of the host's own cell in our DFT code (10 atoms): 128 s on 8 vCPUs (Intel Xeon).", "DD-RSH-CAM band edges of the host in our DFT code (10 atoms): 110 s on 8 vCPUs (Intel Xeon).", "HSE06 single point, with a search for lower states, in our DFT code (81 atoms): 17 s on one H200.", "DD-RSH-CAM relaxation, with a search for lower states, in our DFT code (81 atoms): 27 s on one H200.", "DD-RSH-CAM single point, with a search for lower states, in our DFT code (81 atoms): 31 s on one H200."]}